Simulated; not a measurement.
{"material": "TiCu on AlP(001)", "family": "metallic compounds on III–V and II–VI semiconductors", "design": {"semiconductor": "AlP", "face": "(001)", "contact": "TiCu"}, "name": "TiCu on AlP(001)", "semiconductor": "AlP", "semiconductor_face": "(001)", "contact": "TiCu", "contact_structure": "relaxed from COD 1524654", "contact_space_group": "P4/nmm", "spin": "none, so any magnetic order is left out", "terminating_element": null, "segregated_element": null, "method": "Periodic cells of alternating semiconductor and contact, each with two interfaces and its own orientation of the contact, which takes the strain. The learned potential PET-MAD chose each cell's endings and arrangement. Our DFT code then relaxed all but the semiconductor's middle in r²SCAN (PAW, 480 eV). A barrier joins r²SCAN's Fermi level to the bulk's HSE06 band edges through the electrostatic potential in that middle, with spin–orbit coupling in the valence edge. It and the interface energy are means of the cell's two interfaces. The interface energy is against the bulk semiconductor and the strained contact, whose strain energy is the learned potential's, at the chemical potentials given, which are in the middle of any range that is left free, and against the pure element for any added atoms. That with no reservoir has each cell at the potentials that favour it least, of those that the two crystals allow. A relaxation has settled once its forces are under 0.12 eV/Å and the next step promises under 0.03 eV, or once they are under 0.35 eV/Å and two steps have gained under 0.03 eV.", "check_against_measurements": {"summary": "This method failed its comparison with measurements on such contacts. Against 47 published barriers of cleanly laid contacts on III–V crystals, nearly all pure metals and two on an antimony-covered face, it was 0.30 eV off (root mean square), and 0.19 eV too low on average. The difference between two contacts on one crystal was 0.22 eV off, which is worse than the 0.17 eV of predicting none, though the difference between two semiconductors under one metal did beat that. These compounds, the ordered alloys and interface energies are unchecked. So these values are this method's, and aren't known to be a real contact's.", "properties": {}}, "notes": ["every interface is clean and at 0 K; the search lets the outer 3 to 4 Å of each crystal mix, which for a reactive metal can take up most or all of the contact, as that may be only 11 Å thick", "the search is short and can miss the lowest arrangement, and the barriers have no image lowering or band bending", "the k-mesh is shifted to leave out the zone's centre, so states at a band's very edge aren't sampled; a negative barrier means that the Fermi level lies in the band, and its size is rough", "VASP supplied the band edges' small steps from the k-mesh to the true extrema, and the spin–orbit shift"], "caution": "Some of these results are doubtful; see the notes after them.", "electron_barrier_eV": 0.66, "hole_barrier_eV": 1.6, "hse06_band_gap_eV": 2.26, "interface_energy_J_per_m2": -0.07, "interface_energy_with_no_reservoir_J_per_m2": 0.91, "values_are": "means over the cells", "cells_without_a_result": 0, "barrier_standard_error_eV": 0.14, "barrier_standard_error_is": "from the 0.14 eV by which such a contact's cells usually scatter", "chemical_potentials_against_the_elements_eV": {"Al": -0.75, "P": -0.75, "Ti": -0.15, "Cu": -0.15}, "cells": [{"contact_face": "(001)", "contact_strains_percent": [-1.4, -1.4], "area_angstrom2": 74.9, "formula": "Al40Cu32P49Ti48", "electron_barrier_eV": 0.66, "hole_barrier_eV": 1.6, "interface_energy_J_per_m2": -0.07, "k_mesh": [4, 4, 1], "largest_force_eV_per_angstrom": 0.021, "relaxation_settled": true, "thickest_mixed_layer_angstrom": 0.0, "contact_atoms": 80, "contact_atoms_over_3.6_angstrom_from_the_semiconductors": 50, "structure_from_the_learned_potential": {"lattice_angstrom": [[3.869, 7.738, 0.0], [-7.738, 3.869, 0.0], [3.527, 0.924, 38.299]], "species": ["Cu", "Cu", "Cu", "Cu", "Cu", "Cu", "Cu", "Cu", "Ti", "Ti", "Ti", "Ti", "Ti", "Ti", "Ti", "Ti", "Ti", "Ti", "Ti", "Ti", "Ti", "Ti", "Ti", "Ti", "P", "P", "P", "P", "P", "P", "P", "Al", "Al", "Al", "Al", "Al", "P", "P", "P", "P", "P", "Al", "Al", "Al", "Al", "Al", "P", "P", "P", "P", "P", "Al", "Al", "Al", "Al", "Al", "P", "P", "P", "P", "P", "Al", "Al", "Al", "Al", "Al", "P", "P", "P", "P", "P", "Al", "Al", "Al", "Al", "Al", "P", "P", "P", "P", "P", "Al", "Al", "Al", "Al", "Al", "P", "P", "P", "P", "P", "Al", "Al", "Al", "Al", "Al", "P", "P", "P", "P", "P", "Al", "Al", "Al", "Al", "Al", "P", "P", "P", "P", "P", "P", "P", "Ti", "Ti", "Ti", "Ti", "Ti", "Ti", "Ti", "Ti", "Ti", "Ti", "Ti", "Ti", "Ti", "Ti", "Ti", "Ti", "Cu", "Cu", "Cu", "Cu", "Cu", "Cu", "Cu", "Cu", "Cu", "Cu", "Cu", "Cu", "Cu", "Cu", "Cu", "Cu", "Ti", "Ti", "Ti", "Ti", "Ti", "Ti", "Ti", "Ti", "Ti", "Ti", "Ti", "Ti", "Ti", "Ti", "Ti", "Ti", "Cu", "Cu", "Cu", "Cu", "Cu", "Cu", "Cu", "Cu"], "cartesian_positions_angstrom": [[0.194, 5.643, -14.907], [-2.74, 4.659, -14.873], [-0.802, 8.58, -14.862], [-5.636, 3.74, -14.85], [-3.719, 7.615, -14.834], [3.073, 6.655, -14.826], [1.148, 2.776, -14.821], [-1.762, 1.795, -14.812], [-1.738, 6.582, -13.532], [-3.717, 2.768, -13.413], [2.074, 4.731, -13.394], [1.104, 7.575, -13.394], [-2.721, 9.551, -13.385], [-4.646, 5.641, -13.377], [-0.797, 3.756, -13.363], [0.194, 0.84, -13.361], [-3.619, 7.542, -11.788], [-0.849, 8.497, -11.761], [-1.794, 1.803, -11.707], [1.172, 2.773, -11.697], [-2.69, 4.714, -11.666], [3.065, 6.664, -11.653], [-5.607, 3.727, -11.632], [0.054, 5.692, -11.398], [2.173, 4.682, -10.815], [1.102, 7.655, -10.76], [-2.778, 9.453, -10.725], [-0.797, 3.649, -10.664], [-4.531, 5.706, -10.61], [0.15, 0.898, -10.567], [-3.721, 2.671, -10.522], [-1.447, 5.782, -9.015], [-1.921, 1.997, -8.935], [-6.068, 5.764, -8.837], [1.304, 5.816, -8.839], [-1.494, 9.691, -8.788], [-1.886, 7.699, -7.58], [1.914, 7.759, -7.564], [-1.922, 3.927, -7.55], [1.885, 3.874, -7.525], [-5.792, 3.861, -7.485], [0.002, 7.74, -6.143], [-3.832, 3.887, -6.141], [-3.857, 7.741, -6.196], [-0.031, -0.016, -6.151], [-0.018, 3.866, -6.13], [0.0, 9.673, -4.788], [-3.869, 5.804, -4.788], [-3.869, 9.673, -4.788], [0.0, 1.935, -4.788], [0.0, 5.804, -4.788], [1.935, 5.804, -3.42], [-1.935, 1.935, -3.42], [-1.935, 5.804, -3.42], [-1.935, 9.673, -3.42], [-5.804, 5.804, -3.42], [1.935, 7.738, -2.052], [-1.935, 3.869, -2.052], [-1.935, 7.738, -2.052], [-5.804, 3.869, -2.052], [1.935, 3.869, -2.052], [-3.869, 7.738, -0.684], [0.0, 0.0, -0.684], [0.0, 3.869, -0.684], [0.0, 7.738, -0.684], [-3.869, 3.869, -0.684], [-3.869, 9.673, 0.684], [0.0, 1.935, 0.684], [0.0, 5.804, 0.684], [-3.869, 1.935, 0.684], [-3.869, 5.804, 0.684], [-1.935, 5.804, 2.052], [-1.935, 9.673, 2.052], [-5.804, 5.804, 2.052], [1.935, 5.804, 2.052], [-1.935, 1.935, 2.052], [-1.935, 7.738, 3.42], [-5.804, 3.869, 3.42], [1.935, 3.869, 3.42], [1.935, 7.738, 3.42], [-1.935, 3.869, 3.42], [0.0, 3.869, 4.788], [0.0, 7.738, 4.788], [-3.869, 3.869, 4.788], [-3.869, 7.738, 4.788], [0.0, 0.0, 4.788], [0.024, 5.801, 6.165], [-3.903, 1.94, 6.184], [-3.867, 5.8, 6.149], [-3.829, 9.665, 6.175], [-0.038, 1.942, 6.16], [-5.82, 5.823, 7.482], [1.979, 5.768, 7.512], [-1.926, 5.8, 7.508], [-1.977, 1.967, 7.531], [-1.932, 9.66, 7.608], [1.928, 7.726, 8.859], [-5.812, 3.933, 8.902], [-5.744, 7.722, 8.912], [-1.926, 3.892, 8.939], [-1.977, 7.677, 8.966], [0.024, 7.298, 10.163], [-3.869, 4.505, 10.218], [-0.046, 0.277, 10.224], [0.064, 3.854, 10.294], [-3.9, 7.251, 10.396], [0.709, 5.64, 11.889], [-1.074, 1.769, 11.958], [-4.0, 10.325, 11.983], [-6.059, 6.58, 12.032], [-0.244, 8.57, 12.103], [-2.05, 4.691, 12.146], [-5.018, 3.625, 12.188], [-4.008, 5.744, 12.774], [1.762, 7.524, 13.008], [-4.986, 8.476, 13.037], [-3.039, 2.727, 13.036], [-6.931, 4.616, 13.07], [-0.161, 3.714, 13.078], [-1.203, 6.642, 13.135], [-2.158, 9.414, 13.153], [-5.95, 6.588, 14.731], [-1.126, 1.726, 14.733], [-4.062, 10.435, 14.751], [-0.154, 8.512, 14.757], [-4.974, 3.72, 14.765], [-2.129, 4.69, 14.769], [0.802, 5.635, 14.786], [-3.118, 7.534, 14.906], [-0.173, 3.683, 16.181], [-6.932, 4.644, 16.189], [-3.052, 2.722, 16.196], [-2.088, 9.516, 16.205], [1.772, 7.558, 16.217], [-1.122, 6.597, 16.231], [-5.046, 8.529, 16.243], [-4.063, 5.604, 16.277], [-3.073, 7.57, 17.531], [-2.098, 4.658, 17.501], [0.783, 5.621, 17.514], [-5.994, 6.586, 17.501], [-5.003, 3.674, 17.512], [-0.167, 8.534, 17.501], [-1.127, 1.753, 17.491], [-4.034, 10.453, 17.497], [-5.012, 8.517, 18.97], [-4.041, 5.622, 18.978], [-1.141, 6.591, 18.972], [-0.175, 3.683, 18.961], [-6.939, 4.649, 18.957], [-2.102, 9.491, 18.969], [-3.068, 2.722, 18.959], [1.765, 7.553, 18.956], [-3.07, 7.56, 20.714], [-2.107, 4.655, 20.71], [0.794, 5.616, 20.698], [-5.979, 6.585, 20.708], [-5.006, 3.693, 20.71], [-0.167, 8.526, 20.699], [-1.142, 1.748, 20.695], [-4.04, 10.457, 20.693], [-5.007, 8.507, 22.168], [-4.042, 5.637, 22.179], [-1.133, 6.598, 22.172], [-0.174, 3.674, 22.156], [-6.943, 4.663, 22.169], [-2.086, 9.497, 22.158], [-3.08, 2.724, 22.17], [1.753, 7.554, 22.14]]}, "structure_relaxed_in_r2scan": {"lattice_angstrom": [[3.869, 7.738, 0.0], [-7.738, 3.869, 0.0], [3.572, 0.899, 38.279]], "species": ["Cu", "Cu", "Cu", "Cu", "Cu", "Cu", "Cu", "Cu", "Ti", "Ti", "Ti", "Ti", "Ti", "Ti", "Ti", "Ti", "Ti", "Ti", "Ti", "Ti", "Ti", "Ti", "Ti", "Ti", "P", "P", "P", "P", "P", "P", "P", "Al", "Al", "Al", "Al", "Al", "P", "P", "P", "P", "P", "Al", "Al", "Al", "Al", "Al", "P", "P", "P", "P", "P", "Al", "Al", "Al", "Al", "Al", "P", "P", "P", "P", "P", "Al", "Al", "Al", "Al", "Al", "P", "P", "P", "P", "P", "Al", "Al", "Al", "Al", "Al", "P", "P", "P", "P", "P", "Al", "Al", "Al", "Al", "Al", "P", "P", "P", "P", "P", "Al", "Al", "Al", "Al", "Al", "P", "P", "P", "P", "P", "Al", "Al", "Al", "Al", "Al", "P", "P", "P", "P", "P", "P", "P", "Ti", "Ti", "Ti", "Ti", "Ti", "Ti", "Ti", "Ti", "Ti", "Ti", "Ti", "Ti", "Ti", "Ti", "Ti", "Ti", "Cu", "Cu", "Cu", "Cu", "Cu", "Cu", "Cu", "Cu", "Cu", "Cu", "Cu", "Cu", "Cu", "Cu", "Cu", "Cu", "Ti", "Ti", "Ti", "Ti", "Ti", "Ti", "Ti", "Ti", "Ti", "Ti", "Ti", "Ti", "Ti", "Ti", "Ti", "Ti", "Cu", "Cu", "Cu", "Cu", "Cu", "Cu", "Cu", "Cu"], "cartesian_positions_angstrom": [[0.174, 5.681, -14.891], [-2.774, 4.704, -14.858], [-0.825, 8.618, -14.837], [-5.659, 3.777, -14.839], [-3.739, 7.644, -14.82], [3.042, 6.688, -14.825], [1.123, 2.824, -14.799], [-1.8, 1.836, -14.786], [-1.765, 6.625, -13.542], [-3.755, 2.817, -13.374], [2.065, 4.771, -13.39], [1.083, 7.606, -13.381], [-2.754, 9.595, -13.378], [-4.676, 5.682, -13.356], [-0.827, 3.81, -13.359], [0.168, 0.871, -13.389], [-3.633, 7.577, -11.753], [-0.895, 8.524, -11.751], [-1.815, 1.843, -11.745], [1.135, 2.806, -11.708], [-2.73, 4.777, -11.634], [3.056, 6.734, -11.634], [-5.66, 3.782, -11.589], [0.038, 5.743, -11.448], [2.156, 4.715, -10.818], [1.058, 7.713, -10.751], [-2.809, 9.498, -10.705], [-0.818, 3.705, -10.715], [-4.576, 5.742, -10.583], [0.088, 0.98, -10.432], [-3.747, 2.705, -10.512], [-1.39, 5.793, -9.01], [-1.879, 1.95, -8.989], [-6.04, 5.734, -8.783], [1.308, 5.801, -8.84], [-1.528, 9.708, -8.8], [-1.877, 7.709, -7.587], [1.925, 7.741, -7.57], [-1.905, 3.892, -7.583], [1.891, 3.858, -7.519], [-5.777, 3.84, -7.442], [0.011, 7.738, -6.155], [-3.803, 3.882, -6.143], [-3.853, 7.739, -6.204], [-0.032, -0.019, -6.147], [-0.021, 3.863, -6.143], [0.0, 9.673, -4.788], [-3.869, 5.804, -4.788], [-3.869, 9.673, -4.788], [0.0, 1.935, -4.788], [0.0, 5.804, -4.788], [1.935, 5.804, -3.42], [-1.935, 1.935, -3.42], [-1.935, 5.804, -3.42], [-1.935, 9.673, -3.42], [-5.804, 5.804, -3.42], [1.935, 7.738, -2.052], [-1.935, 3.869, -2.052], [-1.935, 7.738, -2.052], [-5.804, 3.869, -2.052], [1.935, 3.869, -2.052], [-3.869, 7.738, -0.684], [0.0, 0.0, -0.684], [0.0, 3.869, -0.684], [0.0, 7.738, -0.684], [-3.869, 3.869, -0.684], [-3.869, 9.673, 0.684], [0.0, 1.935, 0.684], [0.0, 5.804, 0.684], [-3.869, 1.935, 0.684], [-3.869, 5.804, 0.684], [-1.935, 5.804, 2.052], [-1.935, 9.673, 2.052], [-5.804, 5.804, 2.052], [1.935, 5.804, 2.052], [-1.935, 1.935, 2.052], [-1.935, 7.738, 3.42], [-5.804, 3.869, 3.42], [1.935, 3.869, 3.42], [1.935, 7.738, 3.42], [-1.935, 3.869, 3.42], [0.0, 3.869, 4.788], [0.0, 7.738, 4.788], [-3.869, 3.869, 4.788], [-3.869, 7.738, 4.788], [0.0, 0.0, 4.788], [-0.002, 5.795, 6.159], [-3.922, 1.939, 6.171], [-3.884, 5.8, 6.152], [-3.848, 9.658, 6.17], [-0.046, 1.941, 6.155], [-5.84, 5.821, 7.5], [1.95, 5.731, 7.508], [-1.947, 5.784, 7.521], [-1.996, 1.965, 7.518], [-1.952, 9.651, 7.61], [1.887, 7.705, 8.808], [-5.84, 3.919, 8.896], [-5.795, 7.702, 8.948], [-1.952, 3.875, 8.945], [-1.981, 7.663, 8.966], [0.02, 7.318, 10.171], [-3.894, 4.49, 10.218], [-0.097, 0.232, 10.16], [0.002, 3.8, 10.357], [-3.902, 7.185, 10.387], [0.731, 5.667, 11.884], [-0.995, 1.833, 11.811], [-3.973, 10.366, 11.955], [-6.011, 6.603, 12.081], [-0.214, 8.598, 12.075], [-2.0, 4.729, 12.13], [-4.997, 3.635, 12.19], [-3.97, 5.754, 12.819], [1.806, 7.579, 12.964], [-4.937, 8.516, 13.004], [-2.98, 2.732, 13.01], [-6.908, 4.653, 13.083], [-0.132, 3.733, 13.119], [-1.19, 6.684, 13.125], [-2.136, 9.421, 13.122], [-5.906, 6.614, 14.73], [-1.106, 1.749, 14.763], [-4.034, 10.462, 14.729], [-0.12, 8.541, 14.752], [-4.944, 3.722, 14.763], [-2.11, 4.706, 14.757], [0.839, 5.673, 14.747], [-3.092, 7.553, 14.915], [-0.144, 3.715, 16.16], [-6.895, 4.661, 16.172], [-3.03, 2.745, 16.198], [-2.073, 9.525, 16.195], [1.797, 7.575, 16.213], [-1.101, 6.613, 16.21], [-5.017, 8.557, 16.233], [-4.039, 5.614, 16.266], [-3.05, 7.585, 17.53], [-2.068, 4.674, 17.488], [0.803, 5.638, 17.495], [-5.978, 6.607, 17.485], [-4.986, 3.685, 17.502], [-0.148, 8.547, 17.488], [-1.095, 1.774, 17.478], [-4.009, 10.477, 17.484], [-4.994, 8.541, 18.967], [-4.025, 5.636, 18.966], [-1.119, 6.605, 18.967], [-0.154, 3.702, 18.957], [-6.921, 4.669, 18.958], [-2.084, 9.51, 18.969], [-3.045, 2.739, 18.958], [1.787, 7.574, 18.958], [-3.056, 7.57, 20.696], [-2.092, 4.671, 20.694], [0.811, 5.632, 20.689], [-5.957, 6.601, 20.695], [-4.985, 3.712, 20.693], [-0.148, 8.541, 20.688], [-1.12, 1.77, 20.687], [-4.02, 10.472, 20.687], [-4.993, 8.516, 22.168], [-4.028, 5.657, 22.176], [-1.124, 6.613, 22.17], [-0.153, 3.688, 22.158], [-6.924, 4.683, 22.164], [-2.068, 9.503, 22.148], [-3.06, 2.734, 22.168], [1.772, 7.572, 22.124]]}}], "notes_on_the_results": {"notes": ["in cell 1 the two interfaces together are rich in the semiconductor's anions, as the search could choose among a face's endings and add atoms; a real contact with fewer to draw on could have another barrier", "a negative interface energy may mean that the two crystals gain by reacting, or may come from where a free chemical potential was put in its range. The barrier is that of the arrangements found, and another search could give a different one", "the search could add or remove atoms at the chemical potentials given, as if from a reservoir, and the interface energy includes what that gained; had the two crystals been their only source, with pure elements left over, the same cells would give 0.91 J/m², or less if those elements reacted in turn"]}, "run_times": ["structure search with the learned potential PET-MAD, 5 runs (165 to 184 atoms): 488 to 1,014 s each on 16 vCPUs (AMD EPYC, Intel Xeon).", "r²SCAN relaxation in our DFT code (169 atoms): 388 s on 16 vCPUs (Intel Xeon).", "r²SCAN single point in our DFT code (169 atoms): 1,187 s on 16 vCPUs (AMD EPYC)."]}